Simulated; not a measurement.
{"formula": "YZr2Si2", "space_group": "P4/mbm", "property": "optical response and colour of a metal", "method": {"name": "r²SCAN", "program": "dft", "known_error": "In our tests on 21 metals, its reflectance near 633 nm missed the measured one by 4 percentage points in the median, but by 19 to 28 in copper, TiN and AuAl₂, and in an earlier test by 38 in VN."}, "notes": ["The spectrum is that of independent particles, without local fields or spin–orbit coupling. The free electrons' damping isn't calculated, but taken as 0.1 eV. The transitions between bands are smeared by 0.1 eV, and their lifetimes, which would smooth peaks and dips, are left out.", "A reflectance is a flat surface's at normal incidence, and the colour is that of its mirror reflection in daylight. They and ε are means over polarisations. The film is free-standing and has that mean ε, and the sunlight is AM1.5G. The sphere is far smaller than the wavelength, and a value for a range is a mean over photon energy.", "The lowest plasmon is taken as the first energy at which ε₁ rises through zero with an ε₂ under 2, or under 5 if that zero is sharp. The strongest peak of energy loss can lie far higher. Over 8 eV ε₁ often grazes zero, so the plasmon can be many eV wide, and another zero could have counted. Its energy hasn't been tested against measurement."], "structure": {"cell": {"a": 7.341, "c": 3.71}, "sites": [["Y", "2a", 0, 0, 0], ["Zr", "4h", 0.1705, 0.6705, 0.5], ["Si", "4g", 0.3811, 0.8811, 0]], "relaxed_in": "r²SCAN", "starting_structure": "a calculated one from the Alexandria database"}, "values": {"unscreened_plasma_energy_of_free_electrons_eV": 3.0, "least_unscreened_plasma_energy_over_polarisations_eV": 2.9, "polarisation_of_plasmon_and_onset": "none, as they are those of the mean ε", "lowest_plasmon_eV": 16.38, "interband_onset_eV": null, "reflectance_percent": {"450 nm": 44, "550 nm": 47, "633 nm": 50, "650 nm": 50}, "permittivity_at_633_nm": {"ε1": 4.3, "ε2": 20}, "interband_ε2": {"0.5 eV": 54, "0.75 eV": 38, "1 eV": 31, "1.25 eV": 20, "1.5 eV": 17, "2 eV": 19, "3 eV": 15, "5 eV": 11}, "colour_CIELAB": {"L*": 75, "a*": 1, "b*": 3, "C*": 4}, "sunlight_absorbed_by_an_opaque_piece_percent": 48, "daylight_through_a_10_nm_film_percent": 27, "width_of_hyperbolic_range_eV": 0.0, "absorption_of_a_small_sphere_in_water_um2_per_um3": {"400 to 700 nm": 14, "700 to 1350 nm": 6.1}, "mean_interband_ε2_from_800_to_2500_nm": 30}, "ground_state": {"method": "r²SCAN", "program": "dft", "energy_above_hull_meV_per_atom": 120, "magnetic_order": "none"}, "notes_on_the_results": {"notes": ["The free electrons' plasma energy is 3.00 eV (2.9 across c and 3.2 along c). The mean ε₁ first rises through zero at 1.28 eV, but with an ε₂ of 20 that is too damped to count as a plasmon. The lowest zero that is sharp, or has little loss, is the plasmon at 16.38 eV.", "The mean ε₂ of the transitions between bands is already over 1 at 0.3 eV, the lowest energy that is looked at, so no onset is given. A clear window, in which it stays under 1 just above the plasmon, is looked for only where the plasmon lies under 5 eV.", "At 633 nm, depending on the polarisation, it reflects 49% across c and 53% along c, a contrast of 4 points.", "The absorption of a small sphere of it in water has no strong, clear peak between 0.5 and 5 eV, but rises to 45 μm² per μm³ by 5 eV. The sphere's plasmon needs ε₁ near −3.5 and a small ε₂.", "From 5.77 eV to 6.25 eV, ε₁ is negative for one polarisation and positive for another, and that is the widest of several such stretches. But to count as hyperbolic it has to be larger in size than ε₂ in both, and no such range is 0.05 eV wide. Within that stretch it comes nearest at 6.12 eV, where ε is 0.63 + 9.1i across c and −2.4 + 8.2i along c."]}, "run_times": {"this_property": ["r²SCAN single point with independent-particle optics (10 atoms, 300 k-points, 150-point k-mesh for the optics, 134 bands, k·p interpolation between the k-points): 98 s on 4 vCPUs (Intel Xeon)."]}}